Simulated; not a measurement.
{"formula": "NbO2I", "space_group": "Pnma", "property": "band gap", "method": {"name": "HSE06, without phonons or spin–orbit coupling, but for the values that name the coupling", "program": "dft", "known_error": "We have no test on such crystals, and in our tests on other compounds of early transition metals HSE06 was usually wider than the measured gap, mostly an edge of absorption, by 0.4 to 1.0 eV."}, "notes": ["HSE06's band edges were sought on its k-mesh, at points where the ground state's bands lie at or near their edges, and where its own levels pointed to a narrower gap. So a place that symmetry doesn't fix is usually taken from those bands, and is only rough.", "The change that spin–orbit coupling makes to the gap is from HSE06 made self-consistent with it.", "Coordinates of k are in the reciprocal axes of the conventional cell."], "values": {"band_gap_eV": 1.67, "gap_type": "indirect", "valence_top_at": "near k = (0, 0.4, 0)", "conduction_bottom_at": "Γ", "least_direct_gap_eV": 1.9, "least_direct_gap_at": "near k = (0, 0.43, 0)", "band_gap_with_spin_orbit_eV": 1.67, "least_direct_gap_with_spin_orbit_eV": 1.89}, "structure": {"cell": {"a": 20.953, "b": 3.763, "c": 3.917}, "sites": [["Nb", "4c", 0.0662, 0.25, 0.0473], ["O", "4c", 0.0723, 0.25, 0.5041], ["O", "4c", 0.4679, 0.25, 0.4948], ["I", "4c", 0.3251, 0.25, 0.4984]], "relaxed_in": "r²SCAN+rVV10", "starting_structure": "a calculated one from the Materials Project"}, "ground_state": {"method": "r²SCAN+rVV10", "program": "dft", "energy_above_hull_meV_per_atom": 0, "band_gap_eV": 1.1, "band_gap_with_spin_orbit_eV": 1.11, "magnetic_order": "none"}, "run_times": {"this_property": ["HSE06 single point with band energies, 2 runs (16 atoms): 16 s (18 k-points, bands at 2 k-points) and 28 s (50 k-points, bands at 4 k-points) on 16 vCPUs (AMD EPYC).", "HSE06+SOC single point with band energies (16 atoms, 18 k-points, bands at 2 k-points): 2.7 min on 32 vCPUs (AMD EPYC).", "Together these used 97 vCPU-minutes."]}}